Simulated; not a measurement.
{"formula": "Ca2Fe(PO4)2·4H2O", "space_group": "P-1", "property": "infrared spectrum", "method": {"name": "r²SCAN+U (U = 2.5 eV on Fe), from the harmonic vibrations at Γ and the Born charges, with those charges from Berry phases, and with the electronic permittivity in HSE06", "program": "dft", "known_error": "In our tests of r²SCAN on 200 measured infrared and Raman lines of 41 crystals, half of the frequencies were within 1.6% and nine in ten within 7%, soft ones worst, but no intensity was compared with a measurement; none of those tests was on a magnet."}, "notes": ["In our tests HSE06's electronic permittivity was 5% below the measured one in MnO, and 7 to 25% below PBEsol+U's in four oxides.", "By symmetry, the optical modes are 36Ag, seen in Raman spectra alone; and 36Au, seen in infrared spectra alone.", "Only a few kinds of bond are examined in naming a mode's motion, so it may also stretch others.", "The lines are at their harmonic, transverse frequencies. Stability away from Γ wasn't calculated. Intensities are areas, averaged over directions and for a mole of the formula as it's written. A relative one has the largest as 100, and is null where symmetry forbids the line. Only the main shares of the kinetic energy are given.", "The remaining notes are on the crystal's structure and ground state.", "In our tests on oxides, the gap in r²SCAN with a U missed measured ones by 0.5 eV on average, and was about as often too wide as too narrow.", "r²SCAN+U can choose the wrong magnetic order, or give one to a crystal that really has none."], "caution": "Some of these results are doubtful; see the notes after them.", "structure": {"cell": {"a": 5.889, "b": 6.42, "c": 6.829, "alpha": 70.37, "beta": 78.31, "gamma": 75.53}, "sites": [["Ca", "2i", 0.294, 0.3395, 0.2098], ["Fe", "1a", 0, 0, 0], ["H", "2i", 0.1795, 0.8574, 0.3761], ["H", "2i", 0.2335, 0.8275, 0.7097], ["H", "2i", 0.3225, 0.0572, 0.6758], ["H", "2i", 0.3739, 0.8353, 0.1937], ["P", "2i", 0.2267, 0.4367, 0.717], ["O", "2i", 0.0224, 0.3307, 0.873], ["O", "2i", 0.1141, 0.6874, 0.6248], ["O", "2i", 0.2396, 0.9472, 0.2337], ["O", "2i", 0.3105, 0.9044, 0.7771], ["O", "2i", 0.32, 0.3167, 0.5497], ["O", "2i", 0.4255, 0.4086, 0.847]], "relaxed_in": "r²SCAN+U (U = 2.5 eV on Fe)", "starting_structure": "a measured one from the Crystallography Open Database"}, "values": {"infrared_active_lines": 36, "strongest_line_cm-1": 2905, "its_intensity_km_per_mol": 7093, "total_intensity_km_per_mol": 28144, "highest_polar_longitudinal_frequency_cm-1": 3346, "lines": [{"frequency_cm-1": 102, "symmetry": "Ag", "relative_intensity": null, "raman_active": true, "kinetic_energy": "O 52%, Ca 33%"}, {"frequency_cm-1": 113, "symmetry": "Ag", "relative_intensity": null, "raman_active": true, "kinetic_energy": "O 62%, Ca 24%"}, {"frequency_cm-1": 131, "symmetry": "Au", "relative_intensity": 0, "raman_active": false, "kinetic_energy": "Fe 45%, O 33%, Ca 17%"}, {"frequency_cm-1": 141, "symmetry": "Au", "relative_intensity": 0, "raman_active": false, "kinetic_energy": "O 41%, Fe 40%"}, {"frequency_cm-1": 151, "symmetry": "Ag", "relative_intensity": null, "raman_active": true, "kinetic_energy": "O 44%, Ca 36%, P 19%"}, {"frequency_cm-1": 157, "symmetry": "Ag", "relative_intensity": null, "raman_active": true, "kinetic_energy": "O 69%, P 19%"}, {"frequency_cm-1": 168, "symmetry": "Au", "relative_intensity": 4, "raman_active": false, "kinetic_energy": "Ca 51%, O 29%"}, {"frequency_cm-1": 175, "symmetry": "Au", "relative_intensity": 3, "raman_active": false, "kinetic_energy": "O 69%, Fe 22%"}, {"frequency_cm-1": 175, "symmetry": "Ag", "relative_intensity": null, "raman_active": true, "kinetic_energy": "O 56%, Ca 37%"}, {"frequency_cm-1": 185, "symmetry": "Au", "relative_intensity": 0, "raman_active": false, "kinetic_energy": "O 49%, Fe 32%, Ca 17%"}, {"frequency_cm-1": 186, "symmetry": "Ag", "relative_intensity": null, "raman_active": true, "kinetic_energy": "O 70%, Ca 28%", "motion": "turns PO₄ groups"}, {"frequency_cm-1": 206, "symmetry": "Au", "relative_intensity": 2, "raman_active": false, "kinetic_energy": "O 81%"}, {"frequency_cm-1": 208, "symmetry": "Ag", "relative_intensity": null, "raman_active": true, "kinetic_energy": "O 80%", "motion": "shifts H₂O groups"}, {"frequency_cm-1": 226, "symmetry": "Ag", "relative_intensity": null, "raman_active": true, "kinetic_energy": "O 73%, Ca 16%"}, {"frequency_cm-1": 229, "symmetry": "Au", "relative_intensity": 2, "raman_active": false, "kinetic_energy": "O 58%, Ca 30%"}, {"frequency_cm-1": 240, "symmetry": "Ag", "relative_intensity": null, "raman_active": true, "kinetic_energy": "O 88%"}, {"frequency_cm-1": 242, "symmetry": "Au", "relative_intensity": 1, "raman_active": false, "kinetic_energy": "O 71%, Fe 16%", "motion": "shifts H₂O groups"}, {"frequency_cm-1": 248, "symmetry": "Au", "relative_intensity": 5, "raman_active": false, "kinetic_energy": "O 53%, Ca 26%, Fe 16%"}, {"frequency_cm-1": 251, "symmetry": "Ag", "relative_intensity": null, "raman_active": true, "kinetic_energy": "O 67%, Ca 28%"}, {"frequency_cm-1": 270, "symmetry": "Ag", "relative_intensity": null, "raman_active": true, "kinetic_energy": "O 72%, Ca 21%"}, {"frequency_cm-1": 284, "symmetry": "Au", "relative_intensity": 5, "raman_active": false, "kinetic_energy": "O 54%, Ca 34%"}, {"frequency_cm-1": 295, "symmetry": "Au", "relative_intensity": 3, "raman_active": false, "kinetic_energy": "O 59%, Fe 21%", "motion": "stretches Fe–O"}, {"frequency_cm-1": 296, "symmetry": "Ag", "relative_intensity": null, "raman_active": true, "kinetic_energy": "O 77%, Ca 15%", "motion": "shifts H₂O groups"}, {"frequency_cm-1": 303, "symmetry": "Ag", "relative_intensity": null, "raman_active": true, "kinetic_energy": "O 63%, Ca 28%"}, {"frequency_cm-1": 306, "symmetry": "Au", "relative_intensity": 5, "raman_active": false, "kinetic_energy": "O 76%", "motion": "shifts H₂O groups"}, {"frequency_cm-1": 318, "symmetry": "Au", "relative_intensity": 0, "raman_active": false, "kinetic_energy": "O 81%"}, {"frequency_cm-1": 344, "symmetry": "Ag", "relative_intensity": null, "raman_active": true, "kinetic_energy": "O 87%", "motion": "shifts H₂O groups"}, {"frequency_cm-1": 344, "symmetry": "Au", "relative_intensity": 0, "raman_active": false, "kinetic_energy": "O 77%", "motion": "shifts H₂O groups"}, {"frequency_cm-1": 361, "symmetry": "Ag", "relative_intensity": null, "raman_active": true, "kinetic_energy": "O 88%", "motion": "shifts H₂O groups"}, {"frequency_cm-1": 367, "symmetry": "Au", "relative_intensity": 7, "raman_active": false, "kinetic_energy": "O 83%", "motion": "shifts H₂O groups"}, {"frequency_cm-1": 431, "symmetry": "Ag", "relative_intensity": null, "raman_active": true, "kinetic_energy": "O 95%", "motion": "bends PO₄ groups"}, {"frequency_cm-1": 438, "symmetry": "Au", "relative_intensity": 0, "raman_active": false, "kinetic_energy": "O 92%", "motion": "bends PO₄ groups"}, {"frequency_cm-1": 444, "symmetry": "Ag", "relative_intensity": null, "raman_active": true, "kinetic_energy": "O 95%", "motion": "bends PO₄ groups"}, {"frequency_cm-1": 484, "symmetry": "Au", "relative_intensity": 0, "raman_active": false, "kinetic_energy": "O 96%", "motion": "bends PO₄ groups"}, {"frequency_cm-1": 528, "symmetry": "Au", "relative_intensity": 6, "raman_active": false, "kinetic_energy": "O 71%, P 24%", "motion": "bends PO₄ groups"}, {"frequency_cm-1": 541, "symmetry": "Ag", "relative_intensity": null, "raman_active": true, "kinetic_energy": "O 75%, P 22%", "motion": "bends PO₄ groups"}, {"frequency_cm-1": 556, "symmetry": "Au", "relative_intensity": 3, "raman_active": false, "kinetic_energy": "O 73%, P 23%", "motion": "bends PO₄ groups"}, {"frequency_cm-1": 576, "symmetry": "Ag", "relative_intensity": null, "raman_active": true, "kinetic_energy": "O 81%, P 18%", "motion": "bends PO₄ groups"}, {"frequency_cm-1": 597, "symmetry": "Au", "relative_intensity": 5, "raman_active": false, "kinetic_energy": "O 74%, P 21%", "motion": "bends PO₄ groups"}, {"frequency_cm-1": 619, "symmetry": "Ag", "relative_intensity": null, "raman_active": true, "kinetic_energy": "O 76%, P 21%", "motion": "bends PO₄ groups"}, {"frequency_cm-1": 676, "symmetry": "Au", "relative_intensity": 3, "raman_active": false, "kinetic_energy": "H 91%", "motion": "turns H₂O groups"}, {"frequency_cm-1": 704, "symmetry": "Ag", "relative_intensity": null, "raman_active": true, "kinetic_energy": "H 94%", "motion": "turns H₂O groups"}, {"frequency_cm-1": 820, "symmetry": "Au", "relative_intensity": 6, "raman_active": false, "kinetic_energy": "H 92%", "motion": "turns H₂O groups"}, {"frequency_cm-1": 830, "symmetry": "Ag", "relative_intensity": null, "raman_active": true, "kinetic_energy": "H 94%", "motion": "turns H₂O groups"}, {"frequency_cm-1": 849, "symmetry": "Ag", "relative_intensity": null, "raman_active": true, "kinetic_energy": "H 94%", "motion": "turns H₂O groups"}, {"frequency_cm-1": 891, "symmetry": "Au", "relative_intensity": 5, "raman_active": false, "kinetic_energy": "H 86%", "motion": "turns H₂O groups"}, {"frequency_cm-1": 925, "symmetry": "Au", "relative_intensity": 2, "raman_active": false, "kinetic_energy": "O 68%, H 29%", "motion": "stretches P–O"}, {"frequency_cm-1": 930, "symmetry": "Ag", "relative_intensity": null, "raman_active": true, "kinetic_energy": "O 81%", "motion": "stretches P–O"}, {"frequency_cm-1": 953, "symmetry": "Au", "relative_intensity": 20, "raman_active": false, "kinetic_energy": "O 52%, P 35%", "motion": "stretches P–O antisymmetrically"}, {"frequency_cm-1": 965, "symmetry": "Ag", "relative_intensity": null, "raman_active": true, "kinetic_energy": "O 55%, P 30%, H 16%", "motion": "stretches P–O antisymmetrically"}, {"frequency_cm-1": 966, "symmetry": "Au", "relative_intensity": 4, "raman_active": false, "kinetic_energy": "H 62%, O 34%", "motion": "turns H₂O groups"}, {"frequency_cm-1": 974, "symmetry": "Ag", "relative_intensity": null, "raman_active": true, "kinetic_energy": "H 58%, O 28%", "motion": "turns H₂O groups"}, {"frequency_cm-1": 1006, "symmetry": "Au", "relative_intensity": 22, "raman_active": false, "kinetic_energy": "O 49%, P 37%", "motion": "stretches P–O antisymmetrically"}, {"frequency_cm-1": 1013, "symmetry": "Ag", "relative_intensity": null, "raman_active": true, "kinetic_energy": "O 45%, P 30%, H 25%", "motion": "stretches P–O antisymmetrically"}, {"frequency_cm-1": 1038, "symmetry": "Au", "relative_intensity": 25, "raman_active": false, "kinetic_energy": "H 70%, O 22%", "motion": "turns H₂O groups"}, {"frequency_cm-1": 1058, "symmetry": "Ag", "relative_intensity": null, "raman_active": true, "kinetic_energy": "H 55%, O 26%, P 20%"}, {"frequency_cm-1": 1071, "symmetry": "Ag", "relative_intensity": null, "raman_active": true, "kinetic_energy": "H 68%, P 17%, O 15%", "motion": "turns H₂O groups"}, {"frequency_cm-1": 1074, "symmetry": "Au", "relative_intensity": 2, "raman_active": false, "kinetic_energy": "H 80%", "motion": "turns H₂O groups"}, {"frequency_cm-1": 1087, "symmetry": "Ag", "relative_intensity": null, "raman_active": true, "kinetic_energy": "H 57%, O 28%", "motion": "turns H₂O groups"}, {"frequency_cm-1": 1094, "symmetry": "Au", "relative_intensity": 15, "raman_active": false, "kinetic_energy": "O 38%, H 31%, P 31%", "motion": "stretches P–O antisymmetrically"}, {"frequency_cm-1": 1655, "symmetry": "Ag", "relative_intensity": null, "raman_active": true, "kinetic_energy": "H 95%", "motion": "bends H₂O groups"}, {"frequency_cm-1": 1664, "symmetry": "Au", "relative_intensity": 0, "raman_active": false, "kinetic_energy": "H 95%", "motion": "bends H₂O groups"}, {"frequency_cm-1": 1685, "symmetry": "Au", "relative_intensity": 6, "raman_active": false, "kinetic_energy": "H 93%", "motion": "bends H₂O groups"}, {"frequency_cm-1": 1716, "symmetry": "Ag", "relative_intensity": null, "raman_active": true, "kinetic_energy": "H 94%", "motion": "bends H₂O groups"}, {"frequency_cm-1": 2901, "symmetry": "Ag", "relative_intensity": null, "raman_active": true, "kinetic_energy": "H 91%", "motion": "stretches O–H antisymmetrically"}, {"frequency_cm-1": 2905, "symmetry": "Au", "relative_intensity": 100, "raman_active": false, "kinetic_energy": "H 91%", "motion": "stretches O–H antisymmetrically"}, {"frequency_cm-1": 3005, "symmetry": "Ag", "relative_intensity": null, "raman_active": true, "kinetic_energy": "H 95%", "motion": "stretches O–H symmetrically"}, {"frequency_cm-1": 3008, "symmetry": "Au", "relative_intensity": 39, "raman_active": false, "kinetic_energy": "H 95%", "motion": "stretches O–H symmetrically"}, {"frequency_cm-1": 3185, "symmetry": "Ag", "relative_intensity": null, "raman_active": true, "kinetic_energy": "H 93%", "motion": "stretches O–H"}, {"frequency_cm-1": 3194, "symmetry": "Au", "relative_intensity": 54, "raman_active": false, "kinetic_energy": "H 94%", "motion": "stretches O–H"}, {"frequency_cm-1": 3304, "symmetry": "Ag", "relative_intensity": null, "raman_active": true, "kinetic_energy": "H 95%", "motion": "stretches O–H"}, {"frequency_cm-1": 3304, "symmetry": "Au", "relative_intensity": 41, "raman_active": false, "kinetic_energy": "H 95%", "motion": "stretches O–H"}]}, "ground_state": {"method": "r²SCAN+U", "program": "dft", "energy_above_hull_meV_per_atom": 0, "magnetic_order": "ferromagnetic", "kind_of_order_is_decided_in_this_method": false}, "notes_on_the_results": {"notes": ["The Born charges, as means over directions and each element's atoms, are 2.44 for Ca, 2.23 for Fe, 0.70 for H, 3.33 for P and −1.61 for O. A line's dipole needn't follow from the mean Born charges, since their principal values run from 1.91 to 2.78 for Fe, from 0.23 to 1.66 for H and from −2.56 to −0.96 for O.", "A proton lies in a short hydrogen bond, which harmonic vibrations describe poorly.", "The remaining notes are on the crystal's structure and ground state.", "The magnetic order is undecided, since the lowest states are too close to rank with confidence."]}, "run_times": {"this_property": ["r²SCAN+U finite-difference Γ-point phonons with their ground state (25 atoms, 45 k-points, spin-polarised): 20 min on 16 vCPUs (Intel Xeon).", "r²SCAN+U single point with Berry-phase polarisation, 76 runs (25 atoms, 4×4×4 k-mesh, spin-polarised): 12 to 65 s each on 16 vCPUs, summing to 31 min.", "HSE06 single point (25 atoms, 12 k-points, spin-polarised): 72 s on 16 vCPUs (AMD EPYC).", "HSE06 DFPT permittivity and Born charges with their ground state (25 atoms, 12 k-points, further k-points of its own for the field's response, spin-polarised): 5.2 min on 16 vCPUs (Intel Xeon).", "Together these used 15 vCPU-hours."]}}